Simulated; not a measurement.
{"what": "The passage of one Ru atom through monolayer 1H-NbS₂ with two S vacancies, one in each face and as close as they can be.", "series": ["Metals through monolayer 1H-NbS₂ with two S vacancies, one in each face and as close as they can be (the metal changes)", "Ru through openings in monolayer 1H-NbS₂ (the opening changes)", "Ru through sheets with two chalcogen vacancies, one in each face and as close as they can be (the sheet changes)"], "method": "Plane-wave PAW DFT in our DFT code, with a smooth cutoff about 450 eV, Gaussian smearing of 0.1 eV, a dipole correction and a search for lower electronic states at each minimum and top. Structures, and every value that names no other method, are from rev-vdW-DF2 on a shifted 2×2 k-mesh, at its own lattice constant. The values of r²SCAN+rVV10, RPBE are single points at those structures, and not their own minima or saddles. RPBE has no dispersion. In our tests r²SCAN+rVV10 made cells of this sheet magnetic with no guest, which is probably false and makes that method's values noisy. Each value under energies includes the change that rev-vdW-DF2 gave on a shifted 4×4 k-mesh. The periodic cell is neutral, with one guest, and the sheet free-standing, with no substrate, metal film or field. Energies are static, with no zero-point or thermal terms, and with collinear spin and no spin–orbit coupling.", "search": "The learned potential PET-MAD-S 1.6 proposed the structures: it dropped the atom on up to ten spots of each face (or of one, where they're alike) and put it at 16 random places in the sheet, all within 2.5 Å of the defect's middle, and relaxed 14 ways through, of which 2 had their minima relaxed in DFT. The minima and tops given here were then relaxed in rev-vdW-DF2, with every atom free and the cell fixed, the tops by a climbing elastic band. The atom was also dropped into the widest channel, and straight over the potential's best landing, in rev-vdW-DF2 itself. The path is the lowest over all those hops, which may be joined through copies by symmetry. Hops that looked far lower than the highest weren't climbed. No path was tried on which the atom stays behind in place of one of the sheet's, so a lower route may exist.", "lab_check": "The barriers are unchecked, as we found no measured one for a metal's passage through a known opening. Against related measurements, mostly on supported sheets or bulk crystals, r²SCAN+rVV10 missed two of our marks. Taking a top under the free atom's energy plus 0.3 eV as passable, it gave 4 of 5 reported outcomes (3 of them inferred with DFT's help), but not the only one that was blocked, Au at bilayer silica. For K on graphene it gave a binding 46% (0.46 eV) stronger, and a height just over 7% lower, than those on graphite, against marks of 25% and 7%. It met our marks on 6 bond lengths in graphene's holes (1.2% off on average; 4 are EXAFS fits of N-doped carbon powders) and on adatoms' sites and magnetism (5 of 6 right, but not Co's site).", "known_errors": "The search can miss a lower path or minimum. A second one, with other random starts and twice the effort, moved 5 of 58 random cases' barriers by over 0.1 eV: one down by 0.4 eV (53%), and four up by 8 to 14%. Another learned potential led DFT to a barrier over 0.1 eV lower in 2 of 27 (by 4 to 5%), and to such a deeper minimum in 1 of 28 (by 7% of its binding). Cells about twice as large moved 10 barriers by 0.05 eV on average (1.5% of their mean, but 45% of the smallest), and their binding energies by up to 7%, though the cases that depend most on the k-mesh weren't among them. In 4 cases VASP, on the same structures, differed by up to 0.02 eV in the barrier (at most 8%) and up to 0.13 eV in the binding energy (29% of that one).", "definitions": "A minimum counts if the guest has pulled none of the sheet's atoms from its place and lies within 3.3 Å of the defect's axis, or else only where no other was found. A landing is the lowest such one that an atom dropped from that side relaxed into, which can lie within the sheet, or at which the proposed paths stopped at over 2.1 Å from the middle on that side, if the way from there has the same top. A barrier is the path's top over that landing, so it leaves out the energy to get away again afterwards. The binding energy is the free atom's and the empty sheet's, less that of the deepest minimum that counts, which needn't lie on the path. A height is over the sheet's middle plane, as that lies about the atom. The solid metal is hcp Ru.", "empty_sheet": {"cell": "Nb16S30", "unstrained_lattice_constant_A": 3.332, "faces_are_alike": true, "widest_straight_channel_radius_to_the_nuclei_A": 1.89, "cell_moment_muB": {"rev-vdW-DF2": 0.0, "r²SCAN+rVV10": 1.86, "RPBE": 0.6}, "work_function_of_the_upper_face_eV": 6.1, "about": "This is the lowest form that was found from starts near the plain cut. One whose atoms have hopped to other sites could be lower.", "largest_move_as_the_opening_relaxed_A": 0.08}, "free_atom_moment_muB": {"rev-vdW-DF2": 4.0, "r²SCAN+rVV10": 4.0, "RPBE": 4.0}, "outcome": "In rev-vdW-DF2 the cell's moment is 0 μB at the upper landing and 1 at the top, so the barrier assumes that the spin changes freely on the way.", "energies": {"barrier_from_above_eV": {"rev-vdW-DF2": 1.94, "r²SCAN+rVV10": 1.98, "RPBE": 2.11}, "binding_energy_eV": {"rev-vdW-DF2": 7.05, "r²SCAN+rVV10": 6.57, "RPBE": 5.8}, "top_over_the_free_atom_eV": {"rev-vdW-DF2": -5.11, "r²SCAN+rVV10": -4.59, "RPBE": -3.69}, "deepest_minimum_over_the_solid_metal_eV": {"rev-vdW-DF2": 0.11}, "top_over_the_solid_metal_eV": {"rev-vdW-DF2": 2.05}, "deepest_minimum_over_an_adatom_on_the_perfect_sheet_eV": {"rev-vdW-DF2": -1.55, "r²SCAN+rVV10": -2.04, "RPBE": -1.51}, "top_over_an_adatom_on_the_perfect_sheet_eV": {"rev-vdW-DF2": 0.39, "r²SCAN+rVV10": -0.05, "RPBE": 0.6}}, "agreement": {"barrier_from_above": "The 3 functionals span 0.17 eV (9% of rev-vdW-DF2's value), and agree on the sign.", "binding_energy": "The 3 functionals span 1.25 eV (18% of rev-vdW-DF2's value), and agree on the sign.", "top_over_the_free_atom": "The 3 functionals span 1.42 eV (28% of rev-vdW-DF2's value), and agree on the sign."}, "rates": {"about": "log₁₀ of the passages a second of an atom at the upper landing, by Arrhenius's law with an assumed, and not calculated, attempt frequency of 10¹³ per second. It leaves out getting away on the far side, and the atom's leaving by easier ways.", "at_100_C": {"rev-vdW-DF2": -13.2, "r²SCAN+rVV10": -13.7, "RPBE": -15.5, "spread_in_decades": 2.3}, "at_400_C": {"rev-vdW-DF2": -1.5, "r²SCAN+rVV10": -1.8, "RPBE": -2.8, "spread_in_decades": 1.3}}, "landing_from_above": {"height_A": 1.18, "nearest_neighbours_A": {"Nb": [2.4, 2.4, 2.4]}, "guest_hirshfeld_moment_muB": 0.0, "guest_bader_charge_e": -0.62, "largest_move_of_a_sheet_atom_A": 0.2, "cell_moment_muB": {"rev-vdW-DF2": 0.0, "r²SCAN+rVV10": 0.1, "RPBE": 0.2}, "work_function_of_the_upper_face_eV": 5.98}, "top_of_the_path": {"height_A": -0.0, "nearest_neighbours_A": {"Nb": [2.33, 2.33, 2.33]}, "guest_hirshfeld_moment_muB": 0.26, "guest_bader_charge_e": -0.64, "largest_move_of_a_sheet_atom_A": 0.45, "cell_moment_muB": {"rev-vdW-DF2": 1.28, "r²SCAN+rVV10": 3.33, "RPBE": 2.53}, "about_the_moments": "On the finer k-mesh rev-vdW-DF2 gives the cell 1.54 μB, so these moments, and the splitting of any levels, come partly from the coarser one.", "work_function_of_the_upper_face_eV": 6.1, "energy_of_bending_the_sheet_alone_eV": 0.8}, "path": {"about": "From above to below, in rev-vdW-DF2, without the finer mesh. Energies count from the landing from above, and the images' include the smearing's entropy.", "steps": [{"minimum_eV": 0.0, "height_A": 1.18, "nearest_neighbours_A": {"Nb": [2.4, 2.4, 2.4]}}, {"hop": "climbed", "top_eV": 1.93, "images_height_A": [1.18, 1.03, 0.73, 0.34, -0.0, -0.35, -0.74, -1.08, -1.18], "images_eV": [0.0, 0.07, 0.58, 1.55, 1.92, 1.53, 0.54, 0.04, 0.01], "images_cell_moment_muB": [0, 0, 0, 0, 0, 0, 0, 0, 0]}, {"minimum_eV": 0.0, "height_A": -1.18, "nearest_neighbours_A": {"Nb": [2.4, 2.4, 2.4]}}], "crosses_this_far_from_the_axis_A": 0.0}, "structures": {"about": "Cartesian positions in Å, from rev-vdW-DF2, of the guest and of 24 of the sheet's atoms about its way.", "cell": [[13.329, 0.0, 0.0], [-6.664, 11.543, 0.0], [0.0, 0.0, 17.0]], "empty": ["Nb -1.64 0.95 0.00", "Nb -3.34 3.89 0.00", "S -1.66 2.81 1.55", "S -1.66 2.81 -1.55", "Nb 1.71 -4.84 0.00", "Nb 0.00 -1.89 0.00", "S 1.60 -2.84 1.55", "S 1.60 -2.84 -1.55", "Nb 1.64 0.94 0.00", "S 3.26 0.03 1.55", "S 3.26 0.03 -1.55", "Nb -0.01 3.82 0.00", "S 1.65 2.81 1.55", "S 1.65 2.81 -1.55", "Nb 3.32 -1.92 0.00", "Nb 5.05 0.94 0.00", "Nb 3.34 3.89 0.00", "Nb -5.04 0.94 0.00", "S -3.26 0.03 1.55", "S -3.26 0.03 -1.55", "Nb -1.69 -4.84 0.00", "Nb -3.31 -1.91 0.00", "S -1.61 -2.84 1.55", "S -1.61 -2.84 -1.55"], "landing_from_above": ["Ru -0.01 0.01 1.18", "Nb -1.81 1.05 -0.01", "Nb -3.36 3.91 -0.02", "S -1.69 2.89 1.58", "S -1.63 2.90 -1.58", "Nb 1.72 -4.87 -0.02", "Nb 0.00 -2.08 0.01", "S 1.66 -2.91 1.58", "S 1.69 -2.86 -1.57", "Nb 1.81 1.04 0.00", "S 3.35 0.02 1.58", "S 3.32 -0.04 -1.57", "Nb 0.00 3.88 0.02", "S 1.68 2.89 1.58", "S 1.62 2.90 -1.57", "Nb 3.36 -1.94 0.02", "Nb 5.08 0.95 -0.02", "Nb 3.36 3.91 -0.02", "Nb -5.07 0.96 -0.02", "S -3.34 0.02 1.58", "S -3.33 -0.04 -1.58", "Nb -1.70 -4.86 -0.02", "Nb -3.36 -1.93 0.02", "S -1.66 -2.90 1.58", "S -1.69 -2.85 -1.57"], "top_of_the_path": ["Ru -0.01 0.01 0.00", "Nb -2.03 1.17 0.00", "Nb -3.38 3.91 0.00", "S -1.68 2.95 1.61", "S -1.68 2.95 -1.62", "Nb 1.70 -4.87 0.00", "Nb 0.01 -2.32 0.00", "S 1.71 -2.92 1.62", "S 1.72 -2.92 -1.62", "Nb 2.02 1.15 0.00", "S 3.38 -0.03 1.62", "S 3.38 -0.03 -1.62", "Nb -0.01 3.87 0.00", "S 1.67 2.94 1.61", "S 1.67 2.94 -1.61", "Nb 3.35 -1.94 0.00", "Nb 5.07 0.97 0.00", "Nb 3.37 3.89 0.00", "Nb -5.08 0.97 0.00", "S -3.39 -0.02 1.61", "S -3.39 -0.02 -1.62", "Nb -1.68 -4.86 0.00", "Nb -3.35 -1.93 0.00", "S -1.71 -2.91 1.61", "S -1.71 -2.91 -1.61"]}, "run_times": ["relaxation with rev-vdW-DF2 in our DFT code (3 atoms): 11 s on 8 vCPUs (AMD EPYC).", "starting structures, relaxed by the learned potential PET-MAD-S 1.6 (46 atoms): 42 s on 4 vCPUs (AMD EPYC).", "rev-vdW-DF2 relaxations in our DFT code, with searches for lower electronic states, 21 runs (46 to 47 atoms): 75 to 412 s each on 16 vCPUs (AMD EPYC, Intel Xeon).", "a search for resting places and paths, by the learned potential PET-MAD-S 1.6 (47 atoms): 824 s on 8 vCPUs (AMD EPYC).", "rev-vdW-DF2 climbing elastic band in our DFT code, with a search for lower electronic states at its top, 3 runs (47 atoms): 588 to 834 s each on 16 vCPUs (AMD EPYC).", "single points in our DFT code, with searches for lower electronic states, by rev-vdW-DF2, r²SCAN+rVV10, RPBE, 4 runs (1 to 47 atoms): 52 to 1,569 s each on 16 vCPUs (AMD EPYC).", "single points in our DFT code, with searches for lower electronic states, by rev-vdW-DF2 (46 atoms): 159 s on 16 vCPUs (AMD EPYC).", "rev-vdW-DF2 relaxation of the solid metal in our DFT code (2 atoms): 9 s on 8 vCPUs (AMD EPYC)."]}